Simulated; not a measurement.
{"formula": "Rb2NaAl3F12", "space_group": "P2_1/m", "property": "lattice thermal conductivity", "of": {"temperature_K": 300}, "method": {"name": "the phonons' Boltzmann equation with three-phonon, four-phonon and isotope scattering, and wave-like tunnelling between branches, on forces from r²SCAN", "program": "The DFT code, phono3py 4.13 and FourPhonon 1.3, with our own scripts for the force constants", "known_error": "In our test of r²SCAN near 300 K on 7 crystals with such strongly damped phonons, it was typically a factor of 1.4 from the measured value, and mostly too low."}, "notes": ["The conductivity is a mean over directions, for the perfect lattice as it is at 0 K, whether or not that survives to this temperature.", "The force constants were fitted to the forces in 70 randomly displaced supercells, with Born charges found by perturbation theory with r²SCAN.", "The strongest bonds set the cubic forces' share, which says little of a loosely held atom.", "The carriers' medians are weighted by the heat that each mode carries, and that of the free path needn't be the product of the other two. These medians follow whichever modes still carry the heat, so more scattering can raise them.", "The carriers' speed along a direction is only its part that way, and the figures that name no direction are of the mean.", "Branches are counted from the lowest at each wavevector.", "The phonons' mesh has 125 wavevectors, and a listed mode's share of the heat is that of all its equivalent wavevectors together. The modes nearest Γ also stand for the longer waves that the mesh misses, so their shares, and those of the lowest frequencies, depend on the mesh. The four-phonon rates are sampled at random, so the lifetime and share of a mode that is scattered mostly that way can be far off.", "Tunnelling between branches is in the conductivity, and is left out of the shares of the heat and of the medians.", "An element's sites are numbered in the order in which the structure lists them.", "Wavevectors q are in the reciprocal axes of the conventional cell.", "The remaining notes are on the crystal's structure and ground state.", "The gap of a halide in r²SCAN is typically 25 to 35% too narrow, by our tests."], "caution": "Some of these results are doubtful; see the notes after them.", "values": {"conductivity_W_per_m_K": 1.5, "conductivity_by_axis_W_per_m_K": {"a": 1.1, "b": 1.9, "c": 1.5}, "principal_conductivities_W_per_m_K": [0.76, 1.9, 1.9], "isotopically_pure_conductivity_W_per_m_K": 1.5, "conductivity_in_100_nm_grains_W_per_m_K": 1.5, "conductivity_by_axis_within_one_100_nm_grain_W_per_m_K": {"a": 1.1, "b": 1.9, "c": 1.4}, "frequency_below_which_heat_is_carried_in_100_nm_grains_cm-1": {"50%": 168, "90%": 541}, "percent_of_heat_by_the_lowest_three_branches_in_100_nm_grains": 27, "lattice_thermal_diffusivity_mm2_per_s": 0.62, "isochoric_heat_capacity_MJ_per_m3_K": 2.47, "heat_carriers": {"median_free_path_nm": 1.9, "median_speed_km_per_s": 2.3, "median_lifetime_ps": 0.8, "percent_of_heat_capacity_that_carries_half_the_heat": 4.0}, "heat_carriers_along_the_best_direction": {"median_speed_km_per_s": 2.0, "median_lifetime_ps": 0.78, "percent_of_heat_capacity_that_carries_half_the_heat": 1.9}, "heat_carriers_along_the_worst_direction": {"median_speed_km_per_s": 1.6, "median_lifetime_ps": 4.0, "percent_of_heat_capacity_that_carries_half_the_heat": 0.21}, "frequency_below_which_heat_is_carried_cm-1": {"50%": 143, "90%": 538}, "percent_of_heat_by_frequency_cm-1": {"0 to 100": 43, "100 to 200": 13, "200 to 300": 4, "300 to 400": 13, "400 to 500": 12, "500 to 600": 10, "600 to 700": 2, "over 700": 3}, "percent_of_heat_by_branch": {"1": 10, "2": 16, "3": 6, "4": 3, "5": 1, "6": 1, "7 to 108": 63}, "modes_that_carry_the_most_heat": [{"branch": 2, "at": "q = (1/5, 0, 0)", "equivalent_wavevectors": 2, "frequency_cm-1": 27, "speed_km_per_s": 2.8, "lifetime_ps": 17, "percent_of_heat": 4.2}, {"branch": 1, "at": "q = (0, 0, 1/5)", "equivalent_wavevectors": 2, "frequency_cm-1": 20, "speed_km_per_s": 2.8, "lifetime_ps": 22, "percent_of_heat": 3.5}, {"branch": 2, "at": "q = (0, 1/5, 0)", "equivalent_wavevectors": 2, "frequency_cm-1": 34, "speed_km_per_s": 3.1, "lifetime_ps": 8.4, "percent_of_heat": 2.7}, {"branch": 3, "at": "q = (0, 0, 1/5)", "equivalent_wavevectors": 2, "frequency_cm-1": 34, "speed_km_per_s": 4.7, "lifetime_ps": 5.9, "percent_of_heat": 2.6}, {"branch": 2, "at": "q = (0, 0, 1/5)", "equivalent_wavevectors": 2, "frequency_cm-1": 22, "speed_km_per_s": 3.0, "lifetime_ps": 13, "percent_of_heat": 2.4}, {"branch": 3, "at": "q = (1/5, 0, 0)", "equivalent_wavevectors": 2, "frequency_cm-1": 41, "speed_km_per_s": 4.0, "lifetime_ps": 4.0, "percent_of_heat": 2.1}, {"branch": 2, "at": "q = (0, 1/5, 1/5)", "equivalent_wavevectors": 4, "frequency_cm-1": 37, "speed_km_per_s": 2.5, "lifetime_ps": 5.8, "percent_of_heat": 1.9}, {"branch": 4, "at": "q = (0, 1/5, 0)", "equivalent_wavevectors": 2, "frequency_cm-1": 49, "speed_km_per_s": 3.1, "lifetime_ps": 4.1, "percent_of_heat": 1.3}], "heat_capacity_weighted_anharmonic_linewidth_percent_of_frequency": 4.0, "cubic_forces_at_classical_thermal_displacements_percent_of_harmonic": 17, "four_phonon_percent_of_heat_carrying_phonons_scattering": 17, "tunnelling_percent_of_conductivity": 42}, "structure": {"cell": {"a": 7.081, "b": 6.982, "c": 9.822, "beta": 90.88}, "sites": [["Rb", "2e", 0.0041, 0.25, 0.3858], ["Rb", "2e", 0.5254, 0.25, 0.1399], ["Na", "2e", 0.2143, 0.25, 0.7446], ["Al", "2a", 0, 0, 0], ["Al", "2d", 0.5, 0, 0.5], ["Al", "2e", 0.7054, 0.25, 0.7741], ["F", "2e", 0.0787, 0.25, 0.0054], ["F", "2e", 0.4906, 0.25, 0.8622], ["F", "2e", 0.5139, 0.25, 0.4438], ["F", "2e", 0.9117, 0.25, 0.6797], ["F", "4f", 0.1368, 0.5343, 0.8546], ["F", "4f", 0.2052, 0.564, 0.109], ["F", "4f", 0.2751, 0.0407, 0.5674], ["F", "4f", 0.3918, 0.5583, 0.3345]], "relaxed_in": "r²SCAN", "starting_structure": "a measured one from the Crystallography Open Database"}, "ground_state": {"method": "r²SCAN", "program": "dft", "energy_above_hull_meV_per_atom": 0, "magnetic_order": "none"}, "notes_on_the_results": {"notes": ["The direction of the lowest principal value lies 35° from a.", "The conductivity would be 14% higher without four-phonon scattering, and unchanged in the relaxation-time approximation.", "Our own correction for the longest sound waves, which phono3py's mesh samples poorly, gives 6% of the conductivity.", "The grains' walls are taken to scatter every phonon. The conductivity in grains includes 0.65 W/(m K) of tunnelling, which was calculated again with the walls' scattering added to the modes' widths. The values by axis within one grain include tunnelling.", "Tunnelling isn't calculated again for the mean values without four-phonon scattering and with one isotope of each element, but is held at 0.65 W/(m K).", "By the fitted force constants, the lowest optical mode at Γ is 46 cm⁻¹, moving the atoms mostly along b, with 96% of its kinetic energy on Rb (50% on Rb2 and 46% on Rb1); and the lowest mode of the waves that double the cell, at q = (1/2, 0, 1/2), is 26 cm⁻¹, with 65% of its kinetic energy on Rb (63% on Rb2) and 34% on F. Under 40 cm⁻¹ the fit can be off by tens of cm⁻¹, and can hide a weak instability. A mode can be low because its atoms are heavy, so these shares needn't show which atom is held most loosely.", "At 300 K its phonons are strongly damped. Heat then also shifts their frequencies, which is left out, and can change the value by a third or more.", "A separate calculation of its harmonic spectrum, by frozen waves, found no imaginary mode at its own wavevectors."]}, "run_times": {"this_property": ["Drawing of randomly displaced supercells: 5 s on 4 vCPUs (Intel Xeon).", "r²SCAN single point, 74 runs: from 8 s (108 atoms, 2 k-points) to 93 s (180 atoms, 6 k-points) on 16 vCPUs (Intel Xeon), summing to 30 min.", "r²SCAN DFPT permittivity and Born charges with their ground state (36 atoms, 24 k-points, further k-points of its own for the field's response): 47 s on 16 vCPUs (Intel Xeon).", "phono3py and FourPhonon, phonon Boltzmann transport with three-phonon scattering and randomly sampled four-phonon processes, after a fit of force constants to given forces (36 atoms, 125 three-phonon q-points): 9.3 min on 16 vCPUs (AMD EPYC).", "Together these used 11 vCPU-hours."]}}